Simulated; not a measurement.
{"formula": "Na4SeS", "space_group": "I4_1/amd", "property": "relaxed structure and formation energy", "method": {"name": "r²SCAN+rVV10", "program": "dft"}, "notes": ["A learned potential took the relaxation's first steps, and DFT finished it. No distortion of lower symmetry was looked for, except any that an order of spins or orbitals brings, so the crystal may be unstable against one.", "The hull is built from a list of measured and predicted phases of these elements, in the same method. Most of those were relaxed by a learned potential and then loosely by DFT, which in a few left the potential's cell as it was.", "The formation energy is relative to bcc Na, trigonal Se and orthorhombic S₈.", "The gap in r²SCAN+rVV10 is typically 20 to 30% too narrow, by our tests."], "values": {"formation_energy_eV_per_atom": -1.259, "energy_above_hull_meV_per_atom": 3, "cohesive_energy_eV_per_atom": 2.98, "band_gap_eV": 2.81, "gap_is_direct": true, "least_direct_gap_eV": 2.81, "density_g_per_cm3": 2.33, "volume_Å3_per_atom": 24.13, "magnetic_order": "none", "dimensions_of_bonding": 3, "is_polar": false, "nearest_neighbours_Å": {"Na–S": 2.83, "Na–Se": 2.9}, "neighbours": {"Na": "2 S at 2.83 Å and 2 Se at 2.90 Å [NaS₂Se₂ tetrahedron]", "Se": "8 Na at 2.90 Å [SeNa₈ cube]", "S": "8 Na at 2.83 Å [SNa₈ cube]"}, "shortest_distances_of_other_pairs_Å": {"Na–Na": 3.2}, "lowest_mixture_of_other_formulas": [{"formula": "Na2S", "space_group": "Fm-3m", "share_of_atoms": 0.5, "formation_energy_eV_per_atom": -1.271, "structure_is_from": "the Materials Project"}, {"formula": "Na2Se", "space_group": "Fm-3m", "share_of_atoms": 0.5, "formation_energy_eV_per_atom": -1.253, "structure_is_from": "the Materials Project"}], "energy_above_that_mixture_meV_per_atom": 3}, "structure": {"origin_choice": 2, "cell": {"a": 6.621, "c": 13.215}, "sites": [["Na", "16f", 0.2584, 0, 0], ["Se", "4a", 0, 0.75, 0.125], ["S", "4b", 0, 0.25, 0.375]], "relaxed_in": "r²SCAN+rVV10", "before_relaxation": {"source": "a calculated one from the Alexandria database", "space_group": "I4_1/amd", "origin_choice": 2, "cell": {"a": 6.712, "c": 13.379}, "sites": [["Na", "16f", 0.2588, 0, 0], ["Se", "4a", 0, 0.75, 0.125], ["S", "4b", 0, 0.25, 0.375]]}}, "notes_on_the_results": {"notes": ["Through its 2 Se and 2 S, Na shares edges with 6 Na, and corners with 16 Na (Na–S/Se–Na 109 to 178°).", "Another structure of this formula, one from the Materials Project in space group P4/mmm, lies 1 meV per atom above the crystal, which counts as a tie, and has nearly the same volume.", "No moments survive from a start with parallel spins.", "The band gap is direct, at Γ."], "on_the_method": {"known_error": "On compounds with a large volume per atom in our tests, it missed measured formation enthalpies by 0.06 eV per atom and volumes by 1.7% on average. Its competing phases and elements may have used any of our builds. Put on one zero, their energies agreed within 0.13 meV per atom in nine of ten, but about one magnetic run in fifty ended in another state."}}, "run_times": {"relaxation_and_ground_state": ["The learned potential PET-MAD, first guess at the structure, which DFT may not use (12 atoms): 11 s on 4 vCPUs (AMD EPYC).", "r²SCAN+rVV10 single point, 2 runs (12 atoms): 11 s (147 k-points) and 13 s (32 k-points, spin-polarised) on 4 vCPUs (Intel Xeon).", "r²SCAN+rVV10 relaxation (12 atoms, 32 k-points, 4 steps): 15 s on 4 vCPUs (Intel Xeon).", "r²SCAN+rVV10 single point with band energies, 2 runs (12 atoms, 32 k-points): 9 s (bands at 3 k-points) and 19 s (bands at 39 k-points) on 4 vCPUs (Intel Xeon).", "Together these used 5.2 vCPU-minutes."]}}